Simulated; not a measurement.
{"formula": "Tl2PuTa3O12", "space_group": "R-3m", "property": "band gap", "method": {"name": "HSE06, without phonons or spin–orbit coupling", "program": "dft", "known_error": "We have no test on such magnets, and in our tests on four magnetic dioxides of actinides HSE06 missed the measured gap by 0.3 eV on average."}, "notes": ["Whether the gap is direct is judged in the zone of the magnetic cell, which is twice as large as the crystal's primitive cell and folds its bands.", "Spin–orbit coupling, which is left out, splits a partly filled f shell, and may change this gap markedly.", "The remaining notes are on the crystal's structure and ground state.", "A partly filled 5f shell has several states in r²SCAN, and a calculation can end in one that is up to 0.1 eV per atom above the lowest, with another gap and another ranking of the magnetic orders.", "r²SCAN puts the filled 5f levels of plutonium too high and the empty ones too low, so the real gap may be much wider than r²SCAN's, as it was by 1.5 to 2 eV in our tests of three dioxides.", "r²SCAN can choose the wrong magnetic order, or give one to a crystal that really has none."], "caution": "The crystal's structure or ground state is in some doubt; see the notes after the results.", "structure": {"cell": {"a": 7.373, "c": 18.663}, "sites": [["Tl", "6c", 0, 0, 0.4032], ["Pu", "3a", 0, 0, 0], ["Ta", "9d", 0.5, 0, 0.5], ["O", "18h", 0.1266, 0.8734, 0.1857], ["O", "18h", 0.1269, 0.8731, 0.9378]], "relaxed_in": "r²SCAN", "starting_structure": "a calculated one from the Alexandria database"}, "values": {"band_gap_eV": 2.42, "gap_type": "indirect, but nearly direct", "least_direct_gap_eV": 2.44, "band_gap_with_spin_orbit_eV": null}, "ground_state": {"method": "r²SCAN", "program": "dft", "energy_above_hull_meV_per_atom": 100, "band_gap_eV": 1.41, "band_gap_with_spin_orbit_eV": 1.25, "magnetic_order": "antiferromagnetic"}, "notes_on_the_results": {"notes": ["HSE06 with spin–orbit coupling isn't set up here for magnets. The change that the coupling makes in r²SCAN would leave a gap of 2.26 eV, but what it does to this partly filled shell there needn't hold in HSE06.", "The remaining notes are on the crystal's structure and ground state.", "The ground state's moments on plutonium are the spins alone, without the orbital moments that spin–orbit coupling brings. The real moments on plutonium, and their order, may be quite different, or they may vanish.", "The ground state's band edges weren't searched for again with spin–orbit coupling, so its gap with that may be too wide."]}, "run_times": {"this_property": ["HSE06 single point with band energies, 2 runs (36 atoms, 16 k-points, bands at 3 k-points, spin-polarised): 4.3 to 5.2 min each on 32 vCPUs (Intel Xeon).", "PBEsol+U single point, 2 runs (36 atoms, 4 k-points, spin-polarised): 20 to 27 s each on 4 vCPUs (Intel Xeon).", "PBEsol+U search for the lowest filling of the orbitals (36 atoms, 4 k-points, spin-polarised, light settings): 62 s on 4 vCPUs (Intel Xeon).", "Together these used 5.2 vCPU-hours."]}}